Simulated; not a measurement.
{"formula": "ZnSiN2", "space_group": "Pna2_1", "property": "surface energy and band edges", "of": {"face": "(1 1 0)", "termination": "ZnN, with Zn at 0.66 Å beneath it as cut"}, "method": {"name": "r²SCAN on a slab, with HSE06 for the band edges that are marked so", "program": "dft", "known_error": "In our tests on ten faces, ionisation energies were on average 0.4 eV off in HSE06 and 0.8 in r²SCAN, and up to 1.1 and 1.7 too low (MgO), and seven faces' affinities 0.3 and 0.4 eV off on average, and up to 0.9 and 1.2; the surface energy is untested."}, "notes": ["The band edges are the crystal's own, and leave out the face's states in the gap.", "The cut breaks 14.6 Zn–N (2.05 Å) and 4.9 Si–N (1.75 Å) bonds per nm², for the two new faces together.", "The slab is bare and stoichiometric. A learned potential (PET-OMat) chose its cut and starting positions, from which r²SCAN relaxed it, with its middle held. A reconstruction may have been missed.", "The remaining notes are on the crystal's structure and ground state.", "The gap in r²SCAN is typically 20 to 30% too narrow, by our tests."], "caution": "Some of these results are doubtful; see the notes after them.", "structure": {"cell": {"a": 5.235, "b": 6.254, "c": 5.022}, "sites": [["Zn", "4a", 0.0837, 0.1245, 0], ["Si", "4a", 0.0727, 0.6251, 0.0009], ["N", "4a", 0.0555, 0.5988, 0.3468], ["N", "4a", 0.1077, 0.1519, 0.4055]], "relaxed_in": "r²SCAN", "starting_structure": "a calculated one from the Materials Project", "slab": {"atoms": 80, "thickness_A": 20.1, "surface_cell": {"a": 5.02, "b": 8.16, "gamma": 90.0}}}, "values": {"surface_energy_J_per_m2": 2.74, "ionisation_energy_eV": 6.77, "electron_affinity_eV": 2.9, "ionisation_energy_hse06_eV": 7.29, "electron_affinity_hse06_eV": 2.43, "gap_at_face_eV": 1.68, "filled_surface_states_above_valence_top_eV": 1.51, "empty_surface_states_below_conduction_bottom_eV": 0.68, "tensile_surface_stress_averaged_over_directions_N_per_m": -0.7, "outer_atoms_move_out_from_slab_middle_A": {"N": 0.11, "Zn": -0.05}}, "ground_state": {"method": "r²SCAN", "program": "dft", "energy_above_hull_meV_per_atom": 0, "magnetic_order": "none"}, "notes_on_the_results": {"notes": ["Those states suggest that broken Si–N bonds are left dangling, and a face that rebonds can have a far lower energy and other band edges.", "Another cut of this face, which the learned potential puts about as low or lower, wasn't calculated to the end or failed a check."]}, "run_times": {"this_property": ["The learned potential PET-OMat, first guess at the structure, which DFT may not use (16 atoms): 7 s on 4 vCPUs (Intel Xeon).", "The learned potential PET-OMat, screening and relaxations of candidate slabs, 3 runs (at most 128 atoms): from 1.7 min (1 face) to 12 min (14 faces) on 16 vCPUs (AMD EPYC), summing to 16 min.", "r²SCAN relaxation in a fixed cell, 8 runs (cell with vacuum): from 32 s (32 atoms, 12 k-points, 4 steps) to 3.9 min (48 atoms, 8 k-points, 5 steps) on 16 vCPUs, summing to 11 min.", "r²SCAN single point, 11 runs: from 13 s (16 atoms, 4×4×4 k-mesh) to 62 s (32 atoms, 16 k-points, cell with vacuum) on 4 vCPUs (Intel Xeon), summing to 6.3 min.", "r²SCAN single point, 10 runs: from 16 s (48 atoms, 16 k-points, cell with vacuum) to 9.2 min (80 atoms, 77 k-points, cell with vacuum) on 16 vCPUs, summing to 18 min.", "r²SCAN single point (160 atoms, 42 k-points, cell with vacuum): 17 min on 32 vCPUs (Intel Xeon).", "r²SCAN single point with band energies, 4 runs (cell with vacuum): from 44 s (48 atoms, 16 k-points, bands at 28 k-points) to 3.5 min (80 atoms, 12 k-points, bands at 22 k-points) on 16 vCPUs (AMD EPYC), summing to 7.3 min.", "r²SCAN single point with band energies, 2 runs (16 atoms, bands at 1 k-point): 10 s (36 k-points) and 12 s (54 k-points) on 4 vCPUs (Intel Xeon).", "HSE06 single point with band energies (16 atoms, 36 k-points, bands at 4 k-points): 45 s on 16 vCPUs (Intel Xeon).", "HSE06 single point, 4 runs (cell with vacuum): from 69 s (32 atoms, 6 k-points) to 4.2 min (32 atoms, 9 k-points) on 16 vCPUs, summing to 11 min.", "Together these used 26 vCPU-hours.", "These runs were for 6 cuts of its faces together."]}}